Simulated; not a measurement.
{"formula": "BeZnGe2As4", "space_group": "I-42m", "property": "Seebeck coefficient against doping and temperature", "of": {"carriers": "electrons"}, "method": {"name": "Boltzmann equation at a constant relaxation time, on HSE06's bands with spin–orbit coupling, as our own script fitted them to its levels and r²SCAN's", "program": "The DFT code and BoltzTraP2 26.3.1", "known_error": "In our tests on five undoped semimetals at 300 K, it had the wrong sign in two, and missed the measured coefficients by 8 to 79 μV/K, while it gave another, Fe₂VAl, a false gap of about 1 eV. In later tests with the DFT code on ScAs and WSi₂, whose bands overlap by over 1 eV, it had the right signs, and missed their small coefficients by up to 7 μV/K. In our tests on 16 doped crystals with gaps under 1 eV in r²SCAN, it missed 66 measured coefficients by 20 μV/K in the median, and nine in ten by under 70."}, "notes": ["BoltzTraP2 interpolated the bands from 262 k-points that symmetry leaves distinct, and misses further points near the edges by about 1 meV.", "The undoped values hang on the gap, and the coefficient above all on the assumption that electrons and holes have the same relaxation time. At 300 K they hold only for a perfect crystal, since a real one's defects can outnumber so few carriers.", "Each mass is that of one parabolic band with as many electrons and the same conductivity or Seebeck coefficient. Those are of the electrons alone, and count the undoped crystal's own among them.", "The values without an axis are for grains of all orientations side by side.", "While one sign of carrier conducts, the coefficient depends on how the relaxation time changes with energy, and not on its length. The second set of values has scattering in proportion to the density of states, which in doped crystals missed measurements by more, nearly always falling short, and sometimes had the wrong sign.", "Doping only moves the Fermi level in the static crystal's bands, which is crude at 10²¹ per cm³. Phonon drag and polarons are left out, and whether the crystal can be so doped or so heated isn't calculated."], "caution": "Some of these results are doubtful; see the notes after them.", "values": {"net_doping_per_cm3": [1e+18, 1e+19, 1e+20, 1e+21], "seebeck_coefficient_microvolt_per_K": {"300 K": [-298, -124, -39, null], "600 K": [-346, -204, -78, null], "900 K": [-181, -243, -116, null]}, "seebeck_coefficient_with_scattering_by_density_of_states_microvolt_per_K": {"300 K": [-250, -84, -11, null], "600 K": [-313, -149, -25, null], "900 K": [-246, -187, -44, null]}, "seebeck_coefficient_by_axis_microvolt_per_K": {"a": {"300 K": [-300, -125, -40, null], "600 K": [-347, -205, -79, null], "900 K": [-186, -245, -118, null]}, "c": {"300 K": [-296, -123, -37, null], "600 K": [-344, -201, -73, null], "900 K": [-169, -237, -111, null]}}, "conductivity_over_relaxation_time_1e18_per_ohm_m_s": {"300 K": [0.2, 2.0, 16, null], "600 K": [0.22, 1.9, 16, null], "900 K": [0.66, 1.9, 15, null]}, "conductivity_over_relaxation_time_by_axis_1e18_per_ohm_m_s": {"a": {"300 K": [0.21, 2.1, 17, null], "600 K": [0.23, 2.0, 17, null], "900 K": [0.7, 2.0, 16, null]}, "c": {"300 K": [0.19, 1.8, 14, null], "600 K": [0.2, 1.7, 13, null], "900 K": [0.59, 1.6, 13, null]}}, "undoped_seebeck_coefficient_microvolt_per_K": {"300 K": -277, "600 K": -186, "900 K": -133}, "undoped_seebeck_coefficient_with_scattering_by_density_of_states_microvolt_per_K": {"300 K": -347, "600 K": -306, "900 K": -243}, "undoped_seebeck_coefficient_by_axis_microvolt_per_K": {"a": {"300 K": -249, "600 K": -185, "900 K": -138}, "c": {"300 K": -346, "600 K": -187, "900 K": -120}}, "undoped_conductivity_over_relaxation_time_1e18_per_ohm_m_s": {"300 K": 0.00079, "600 K": 0.09, "900 K": 0.6}, "undoped_conductivity_over_relaxation_time_by_axis_1e18_per_ohm_m_s": {"a": {"300 K": 0.00085, "600 K": 0.095, "900 K": 0.63}, "c": {"300 K": 0.00069, "600 K": 0.08, "900 K": 0.54}}, "undoped_carriers_of_each_sign_per_cm3": {"300 K": 2600000000000000.0, "600 K": 3.4e+17, "900 K": 2.5e+18}, "fermi_level_above_the_conduction_band_bottom_eV": {"300 K": [-0.02, 0.07, 0.3, null], "600 K": [-0.1, 0.03, 0.29, null], "900 K": [-0.12, -0.02, 0.26, null]}, "conductivity_mass_in_electron_masses": {"300 K": [0.14, 0.14, 0.18, null], "600 K": [0.15, 0.15, 0.18, null], "900 K": [0.16, 0.16, 0.19, null]}, "seebeck_mass_in_electron_masses": {"300 K": [0.22, 0.22, 0.28, null], "600 K": [0.23, 0.23, 0.29, null], "900 K": [0.25, 0.25, 0.31, null]}, "highest_power_factor_over_relaxation_time_1e10_W_per_m_K2_s": {"300 K": 3.1, "600 K": 12, "900 K": 26}, "doping_at_that_power_factor_per_cm3": {"300 K": 9e+18, "600 K": 3e+20, "900 K": 3e+20}, "seebeck_coefficient_at_that_power_factor_microvolt_per_K": {"300 K": -132, "600 K": -55, "900 K": -79}, "with_a_coefficient_of_at_least_100_microvolt_per_K": {"highest_power_factor_over_relaxation_time_1e10_W_per_m_K2_s": {"600 K": 9.2, "900 K": 22}, "doping_at_that_power_factor_per_cm3": {"600 K": 5e+19, "900 K": 2e+20}, "seebeck_coefficient_at_that_power_factor_microvolt_per_K": {"600 K": -100, "900 K": -100}}, "gap_of_these_bands_eV": 0.37}, "structure": {"cell": {"a": 5.536, "c": 10.987}, "sites": [["Be", "2a", 0, 0, 0], ["Zn", "2b", 0, 0, 0.5], ["Ge", "4d", 0, 0.5, 0.25], ["As", "8i", 0.2367, 0.2367, 0.1157]], "relaxed_in": "r²SCAN", "starting_structure": "a calculated one from the Alexandria database"}, "ground_state": {"method": "r²SCAN", "program": "dft", "energy_above_hull_meV_per_atom": 15, "magnetic_order": "none"}, "notes_on_the_results": {"notes": ["The bands are r²SCAN's, corrected by a fit to HSE06's own levels at 37 k-points. Near the edges the fit misses a point that is left out of it by about 2 meV, on average.", "The bands have a gap of 0.37 eV, against next to no gap or overlap in r²SCAN with spin–orbit coupling. HSE06 was made self-consistent on a thin k-mesh, which can widen a narrow gap by about 0.05 eV.", "Within 0.3 eV of their bottom, the conduction bands have minima at the zone-boundary point k = (0.5, 0.5, 0) (2 valleys) and at Γ (one valley, 0.28 eV higher). Here k is in the reciprocal axes of the conventional cell. Valleys with a barrier of under 15 meV between them count as one.", "The undoped crystal's own electrons and holes change the coefficient by 10 μV/K or more up to 10¹⁸ per cm³ at 600 K and up to 10¹⁹ at 900 K, and the second set's often at heavier doping and lower temperature too. Those values hang on the gap, and on giving electrons and holes the same relaxation time.", "A null Seebeck coefficient at one doping is where the Fermi level would lie over 0.5 eV beyond the gap, which wasn't calculated.", "The highest power factor is sought among the dopings of 10¹⁷ to 10²¹ per cm³ that give the coefficient the carriers' own sign, and leave the Fermi level within 0.5 eV of the gap. At 600 and 900 K it is still rising at one of those limits. At 600 and 900 K its coefficient is under 100 μV/K in size, so the carriers' own conduction of heat would leave a poor thermoelectric.", "The remaining notes are on the crystal's structure and ground state.", "In r²SCAN, a gap as narrow as this crystal's is often half the real one, or less."]}, "run_times": {"this_property": ["r²SCAN+SOC single point with band energies, 6 runs (8 atoms, 392 k-points): from 15 s (bands at 6 k-points) to 35 s (bands at 115 k-points) on 16 vCPUs, summing to 2.4 min.", "Gaussian-process model of a hybrid's correction to the bands, 3 runs: 1 s each on 4 vCPUs (AMD EPYC), summing to 3 s.", "HSE06+SOC single point with band energies, 2 runs (8 atoms, 3×3×3 k-mesh, light settings): 92 s (bands at 13 k-points) and 2.1 min (bands at 18 k-points) on 16 vCPUs (AMD EPYC).", "BoltzTraP2, band interpolation and Boltzmann transport (8 atoms, 10 bands, 262 irreducible k-points): 11 s on 4 vCPUs (AMD EPYC).", "BoltzTraP2, band interpolation and search for valleys (8 atoms, 10 bands, 262 irreducible k-points): 9 s on 4 vCPUs (AMD EPYC).", "Together these used 98 vCPU-minutes."]}}